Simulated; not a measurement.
{"material": "Cu(111) on C-ended MoC(0001) (tungsten carbide structure)", "family": "metal films on conducting carbides and nitrides", "design": {"metal": "Cu(111)", "substrate": "MoC(0001):C"}, "interface": "Cu(111) on C-ended MoC(0001) (tungsten carbide structure)", "metal_structure": "fcc", "model": "A clean film on a clean face, at 0 K. It is strained to a common cell with at least six of its atoms to a layer, and never to a smaller one or a multiple of that, even where the two lattices match, so it usually meets the face at many different sites. The work of adhesion is the work to part them, or twice the metal's surface energy if that is less. The contact angle follows from it by the Young–Dupré equation.", "method": "r²SCAN+rVV10 with PAW at 450 eV, in the DFT code. The learned potential PET-MAD searched for the face's reconstruction and the film's placing, and DFT relaxed the lowest that it found, with the ceramic's lower half held and the film's outer layers rigid. There is no dipole correction. Each material's crystal and surface energy, and an insulator's band edges, were calculated once beforehand, and aren't among this design's timed runs.", "check_against_measurements": {"summary": "The work of adhesion was compared with published wetting, mostly read at second hand (Samsonov 1980, Xiao 1996, Nicholas 1998, Frage 2002, and others). Nearly all is of liquid drops, whose works were divided by 0.78, the median ratio of the liquids' measured tensions to the calculated surface energies. Only six pairs on these crystals were scored, too few for a verdict. Changes between Ag, Cu, Co and Ni on TiN were 0.89 J/m² off, against 1.68 for predicting none. The one change of substrate was 2.7 J/m² off, against a single doubtful angle for Co on ZrN, so the least change is supported only for a change of metal. On TiN and TiC, Ag, Cu, Co and Sn came out 0.5 to 1.2 J/m² too high. Pairs that reacted in the laboratory or were disputed were left out, though some are allowed here, such as Co on TiC. The angle was not scored, and the height is unchecked. Those six are all on the rock salt structure. Two that were found later, Cu on Mo₂C and Ag on Ti₂SnC, were missed by 0.1 and 0.2 J/m². The second was calculated to wet fully, so its value is just twice silver's surface energy. The other structures are unchecked, as are films of Sb, Bi and compounds.", "properties": {"work of adhesion": {"bar": "missed, with an error in a change of 1.30 J/m² where at most 0.45 was allowed, on 4 independent changes where 8 were needed", "least_change_taken_as_resolved": "1.5 J/m²"}}}, "warnings": ["This face's ending names its highest atoms, or an ionic crystal's highest cation, which needn't make up its whole outer plane."], "work_of_adhesion_J_per_m2": 3.71, "work_to_part_J_per_m2": 4.5, "work_to_part_before_sides_relax_J_per_m2": 5.23, "work_to_part_by_PET_MAD_J_per_m2": 4.64, "given_back_as_sides_relax_J_per_m2": {"film": 0.25, "ceramic": 0.48}, "contact_angle_degrees": 0, "metal_surface_energy_J_per_m2": 1.85, "ceramic_surface_energy_mean_of_both_faces_J_per_m2": 5.04, "first_layer_above_highest_ceramic_atom_angstrom": 1.48, "first_layer_to_nearest_ceramic_atom": {"Cu–Mo": {"least_angstrom": 2.65, "mean_angstrom": 2.89, "film_atoms": 9, "film_atoms_near_the_least": 8, "near_means_within_angstrom": 0.35}, "Cu–C": {"least_angstrom": 1.86, "mean_angstrom": 1.96, "film_atoms": 9, "film_atoms_near_the_least": 9, "near_means_within_angstrom": 0.35}}, "in_the_top_angstrom_of_a_cell_of_the_bare_face": "1 C", "area_angstrom2": 51.2, "film_principal_strains": [0.0178, 0.0178], "angle_as_laid_between_film_shortest_in_plane_bond_and_face_shortest_repeat_degrees": 19.1, "k_mesh": [4, 4, 1], "crystals": ["MoC is indexed in P-6m2, with a = 2.906 Å, c = 2.815 Å, as DFT relaxed it. It started from the Materials Project's entry mp-2305, which PET-MAD relaxed first."], "structure_relaxed_by_PET_MAD": {"cell_angstrom": [[-7.265, 2.517, 0.0], [1.453, -7.55, 0.0], [0.0, 0.0, 25.555]], "elements": ["Mo", "Mo", "Mo", "Mo", "Mo", "Mo", "Mo", "C", "C", "C", "C", "C", "C", "C", "Mo", "Mo", "Mo", "Mo", "Mo", "Mo", "Mo", "C", "C", "C", "C", "C", "C", "C", "Mo", "Mo", "Mo", "Mo", "Mo", "Mo", "Mo", "C", "C", "C", "C", "C", "C", "C", "Cu", "Cu", "Cu", "Cu", "Cu", "Cu", "Cu", "Cu", "Cu", "Cu", "Cu", "Cu", "Cu", "Cu", "Cu", "Cu", "Cu", "Cu", "Cu", "Cu", "Cu", "Cu", "Cu", "Cu", "Cu", "Cu", "Cu", "Cu", "Cu", "Cu", "Cu", "Cu", "Cu", "Cu", "Cu", "Cu"], "positions_angstrom": [[-2.906, -5.033, 5.5], [-4.359, -2.516, 5.5], [-5.812, 0.0, 5.5], [0.0, -5.033, 5.5], [-1.453, -2.516, 5.5], [-2.906, 0.0, 5.5], [-5.812, -5.033, 5.5], [-2.906, -3.356, 6.826], [-4.359, -0.839, 6.826], [-5.812, 1.678, 6.826], [0.0, -3.356, 6.826], [-1.453, -0.839, 6.826], [-1.453, -5.872, 6.826], [-5.812, -3.356, 6.826], [-2.906, -5.033, 8.279], [-4.359, -2.517, 8.279], [-5.812, 0.0, 8.279], [-0.0, -5.033, 8.279], [-1.453, -2.517, 8.279], [-2.906, 0.0, 8.279], [0.0, 0.0, 8.279], [-2.905, -3.353, 9.645], [-4.362, -0.852, 9.657], [-5.814, 1.677, 9.644], [0.015, -3.352, 9.658], [-1.452, -0.838, 9.621], [-1.45, -5.873, 9.645], [-5.822, -3.344, 9.658], [-2.905, -5.034, 11.11], [-4.349, -2.531, 11.16], [-5.802, 0.016, 11.16], [-0.016, -5.032, 11.161], [-1.435, -2.522, 11.134], [-2.918, -0.012, 11.132], [-0.002, 0.017, 11.134], [-2.836, -3.41, 12.392], [-4.339, -0.908, 12.387], [-5.798, 1.764, 12.395], [0.054, -3.301, 12.392], [-1.451, -0.84, 12.263], [-1.531, -5.905, 12.393], [-5.881, -3.338, 12.39], [-0.344, -5.816, 13.922], [-1.453, -0.845, 14.118], [-5.31, -4.404, 13.889], [-1.152, -3.279, 13.891], [-6.317, 0.679, 13.915], [-2.906, -5.039, 13.742], [-5.805, -1.686, 13.66], [-3.709, 0.111, 13.89], [-3.509, -2.437, 13.926], [-1.913, -6.119, 15.94], [-2.933, -1.131, 16.01], [0.489, -6.973, 16.01], [-2.471, -3.639, 15.94], [-0.467, -1.984, 16.009], [-4.342, -5.363, 15.938], [0.003, -4.425, 15.933], [-5.284, -0.318, 15.93], [-4.898, -2.826, 15.933], [-4.848, 1.113, 17.999], [-4.364, -1.404, 17.999], [-2.426, 0.274, 17.999], [-3.88, -3.92, 17.999], [-1.942, -2.243, 17.999], [-0.005, -0.565, 17.999], [-1.458, -4.759, 17.999], [0.479, -3.082, 17.999], [0.964, -5.598, 17.999], [-0.489, -5.878, 20.055], [-1.458, -0.844, 20.055], [-5.332, -4.2, 20.055], [-0.974, -3.361, 20.055], [-6.301, 0.833, 20.055], [-2.911, -5.039, 20.055], [-5.817, -1.683, 20.055], [-3.88, -0.006, 20.055], [-3.395, -2.522, 20.055]]}, "structure_relaxed_by_DFT": {"cell_angstrom": [[-7.265, 2.517, 0.0], [1.453, -7.55, 0.0], [0.0, 0.0, 25.555]], "elements": ["Mo", "Mo", "Mo", "Mo", "Mo", "Mo", "Mo", "C", "C", "C", "C", "C", "C", "C", "Mo", "Mo", "Mo", "Mo", "Mo", "Mo", "Mo", "C", "C", "C", "C", "C", "C", "C", "Mo", "Mo", "Mo", "Mo", "Mo", "Mo", "Mo", "C", "C", "C", "C", "C", "C", "C", "Cu", "Cu", "Cu", "Cu", "Cu", "Cu", "Cu", "Cu", "Cu", "Cu", "Cu", "Cu", "Cu", "Cu", "Cu", "Cu", "Cu", "Cu", "Cu", "Cu", "Cu", "Cu", "Cu", "Cu", "Cu", "Cu", "Cu", "Cu", "Cu", "Cu", "Cu", "Cu", "Cu", "Cu", "Cu", "Cu"], "positions_angstrom": [[-2.906, -5.033, 5.5], [-4.359, -2.516, 5.5], [-5.812, 0.0, 5.5], [0.0, -5.033, 5.5], [-1.453, -2.516, 5.5], [-2.906, 0.0, 5.5], [-5.812, -5.033, 5.5], [-2.906, -3.356, 6.826], [-4.359, -0.839, 6.826], [-5.812, 1.678, 6.826], [0.0, -3.356, 6.826], [-1.453, -0.839, 6.826], [-1.453, -5.872, 6.826], [-5.812, -3.356, 6.826], [-2.906, -5.033, 8.279], [-4.359, -2.517, 8.279], [-5.812, 0.0, 8.279], [0.0, -5.033, 8.279], [-1.453, -2.517, 8.279], [-2.906, 0.0, 8.279], [0.0, 0.0, 8.279], [-2.906, -3.35, 9.632], [-4.368, -0.843, 9.638], [-5.82, 1.674, 9.631], [0.005, -3.361, 9.637], [-1.454, -0.84, 9.63], [-1.45, -5.878, 9.631], [-5.813, -3.35, 9.637], [-2.909, -5.036, 11.084], [-4.354, -2.533, 11.12], [-5.807, 0.011, 11.121], [-0.019, -5.036, 11.121], [-1.44, -2.53, 11.117], [-2.927, -0.01, 11.117], [-0.001, 0.017, 11.116], [-2.853, -3.415, 12.35], [-4.355, -0.902, 12.346], [-5.796, 1.752, 12.35], [0.044, -3.323, 12.345], [-1.456, -0.84, 12.248], [-1.535, -5.896, 12.351], [-5.87, -3.337, 12.346], [-0.331, -5.785, 13.859], [-1.456, -0.845, 14.107], [-5.325, -4.456, 13.806], [-1.195, -3.238, 13.805], [-6.292, 0.653, 13.86], [-2.909, -5.038, 13.738], [-5.816, -1.682, 13.597], [-3.66, 0.129, 13.804], [-3.554, -2.435, 13.861], [-1.908, -6.121, 15.864], [-2.942, -1.146, 15.944], [0.485, -6.964, 15.945], [-2.468, -3.638, 15.863], [-0.452, -1.986, 15.943], [-4.337, -5.363, 15.863], [0.006, -4.411, 15.855], [-5.269, -0.328, 15.855], [-4.909, -2.838, 15.857], [-4.848, 1.114, 17.914], [-4.364, -1.402, 17.914], [-2.426, 0.275, 17.914], [-3.879, -3.919, 17.914], [-1.942, -2.241, 17.914], [-0.005, -0.564, 17.914], [-1.458, -4.758, 17.914], [0.48, -3.08, 17.914], [0.964, -5.597, 17.914], [-0.489, -5.876, 19.97], [-1.458, -0.843, 19.97], [-5.332, -4.199, 19.97], [-0.974, -3.36, 19.97], [-6.301, 0.834, 19.97], [-2.911, -5.038, 19.97], [-5.817, -1.682, 19.97], [-3.879, -0.004, 19.97], [-3.395, -2.521, 19.97]]}, "work_of_adhesion_is_capped": "The calculated work to part is larger than the metal's own work of cohesion, so the work of adhesion is the latter. The work to part is the interface's, and a margin of under about 0.1 J/m² doesn't settle which would break first.", "run_times": ["search of a film's placings with PET-MAD (78 atoms): 71 s on 16 vCPUs (AMD EPYC).", "r²SCAN+rVV10 relaxation of a slab, 5 runs (36 to 78 atoms): 46 to 500 s each on 16 vCPUs (AMD EPYC, Intel Xeon)."]}